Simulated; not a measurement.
{"formula": "Mg2ZnIn", "space_group": "P4/mmm", "property": "surface energy and work function", "of": {"face": "(1 0 0)", "terminations": ["ZnIn, with 2 Mg at 1.58 Å beneath it as cut", "2 Mg, with ZnIn at 1.58 Å beneath it as cut"]}, "method": {"name": "r²SCAN on a slab", "program": "dft", "known_error": "In our r²SCAN tests, work functions were 0.2 eV too low on average and up to 0.7 (37 faces of 16 crystals), and five elements' mean surface energies within 21% of measurement; compounds' are untested."}, "notes": ["The surface stress is rough: in our test on one face of a metal, it went from 0.8 to 1.9 N/m with the mesh and the thickness.", "The slab's two sides differ, so its energy and stress are their means, and any pair of numbers is in the order of the terminations.", "The slab is bare and stoichiometric. A learned potential (PET-OMat) chose its cut and starting positions, from which r²SCAN relaxed it, with its middle held. A reconstruction may have been missed, and no other thickness was tried."], "structure": {"cell": {"a": 3.167, "c": 8.028}, "sites": [["Mg", "2g", 0, 0, 0.2175], ["Zn", "1c", 0.5, 0.5, 0], ["In", "1d", 0.5, 0.5, 0.5]], "relaxed_in": "r²SCAN", "starting_structure": "a calculated one from the Alexandria database", "slab": {"atoms": 20, "thickness_A": 15.8, "surface_cell": {"a": 3.17, "b": 8.03, "gamma": 90.0}}}, "values": {"mean_surface_energy_J_per_m2": 0.82, "work_function_eV": [4.11, 3.64], "mean_tensile_surface_stress_averaged_over_directions_N_per_m": 1.1, "outer_atoms_move_out_from_slab_middle_A": [{"Zn": -0.09, "In": 0.08}, {"Mg": -0.1}]}, "ground_state": {"method": "r²SCAN", "program": "dft", "energy_above_hull_meV_per_atom": 55, "magnetic_order": "none"}, "notes_on_the_results": {"notes": ["The cut breaks 15.7 Mg–In (3.19 Å), 15.7 Mg–Zn (2.84 Å), 7.9 Mg–Mg (3.17 Å), 3.9 In–In (3.17 Å) and 3.9 Zn–Zn (3.17 Å) bonds per nm², for the two new faces together.", "Another cut of this face gives 0.8 J/m².", "Another cut of this face gives 0.78 J/m²."]}, "run_times": {"this_property": ["The learned potential PET-OMat, first guess at the structure, which DFT may not use (4 atoms): 11 s on 4 vCPUs (AMD EPYC).", "The learned potential PET-OMat, screening and relaxations of candidate slabs, 3 runs (at most 112 atoms): from 32 s (1 face) to 2.8 min (14 faces) on 16 vCPUs (AMD EPYC), summing to 4.2 min.", "r²SCAN relaxation in a fixed cell, 5 runs (cell with vacuum): from 11 s (16 atoms, 72 k-points, 4 steps) to 95 s (40 atoms, 36 k-points, 7 steps) on 16 vCPUs, summing to 4.0 min.", "r²SCAN relaxation in a fixed cell (8 atoms, 144 k-points, cell with vacuum, 4 steps): 36 s on 4 vCPUs (Intel Xeon).", "r²SCAN single point, 6 runs: from 11 s (8 atoms, 1,458 k-points) to 2.2 min (40 atoms, 72 k-points, cell with vacuum) on 16 vCPUs, summing to 4.7 min.", "r²SCAN single point, 5 runs: from 24 s (4 atoms, 2,916 k-points) to 64 s (8 atoms, 1,512 k-points) on 4 vCPUs (Intel Xeon), summing to 3.7 min.", "Together these used 3.8 vCPU-hours.", "These runs were for 6 cuts of its faces together."]}}